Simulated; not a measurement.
{"formula": "Zr4NbNi5Sn5", "space_group": "R3m", "property": "Mössbauer parameters", "of": {"nucleus": "119Sn"}, "method": {"name": "r²SCAN", "program": "dft", "known_error": "In our tests its isomer shifts missed 27 measured ones by 0.12 mm/s on average, and its splittings were typically a quarter off, and too large for tin(II)."}, "notes": ["The parameters are for atoms at rest. Velocities are for the γ ray of 23.87 keV. The splitting has the sign of eQVzz, for the excited level's tabulated quadrupole moment Q of −132 mb (Stone, IAEA, INDC(NDS)-0833, 2021). A site's number counts its element's sites in the structure's order.", "The isomer shift is against CaSnO₃ or SnO₂, from the density at the nucleus by a straight line that is fitted to the measured shifts of 27 sites. How well it ranks similar crystals hasn't been tested.", "Spin–orbit coupling is left out, which can move the gradients at and beside Sn. In our tests it moved some heavy elements' by next to nothing, and Bi's in Bi₂Se₃ by over half."], "values": {"sites": {"Sn1": {"isomer_shift_mm_per_s": 1.47, "quadrupole_splitting_mm_per_s": 0.1, "Vzz_1e21_V_per_m2": -1.18, "asymmetry": 0, "Vzz_axis": "along c (towards a neighbouring Ni)"}, "Sn2": {"isomer_shift_mm_per_s": 1.51, "quadrupole_splitting_mm_per_s": -0.08, "Vzz_1e21_V_per_m2": 0.94, "asymmetry": 0, "Vzz_axis": "along c (towards a neighbouring Ni)"}, "Sn3": {"isomer_shift_mm_per_s": 1.49, "quadrupole_splitting_mm_per_s": 0.1, "Vzz_1e21_V_per_m2": -1.18, "asymmetry": 0, "Vzz_axis": "along c (towards a neighbouring Ni)"}, "Sn4": {"isomer_shift_mm_per_s": 1.52, "quadrupole_splitting_mm_per_s": -0.15, "Vzz_1e21_V_per_m2": 1.76, "asymmetry": 0, "Vzz_axis": "along c (towards a neighbouring Ni)"}, "Sn5": {"isomer_shift_mm_per_s": 1.51, "quadrupole_splitting_mm_per_s": -0.01, "Vzz_1e21_V_per_m2": 0.083, "asymmetry": 0, "Vzz_axis": "along c (towards a neighbouring Ni)"}}, "mean_isomer_shift_mm_per_s": 1.5}, "structure": {"cell": {"a": 4.3, "c": 52.716}, "sites": [["Zr", "3a", 0, 0, 0], ["Zr", "3a", 0, 0, 0.1993], ["Zr", "3a", 0, 0, 0.4002], ["Zr", "3a", 0, 0, 0.5995], ["Nb", "3a", 0, 0, 0.7993], ["Ni", "3a", 0, 0, 0.1485], ["Ni", "3a", 0, 0, 0.3503], ["Ni", "3a", 0, 0, 0.5489], ["Ni", "3a", 0, 0, 0.7512], ["Ni", "3a", 0, 0, 0.9497], ["Sn", "3a", 0, 0, 0.1003], ["Sn", "3a", 0, 0, 0.2999], ["Sn", "3a", 0, 0, 0.4985], ["Sn", "3a", 0, 0, 0.7004], ["Sn", "3a", 0, 0, 0.8994]], "relaxed_in": "r²SCAN", "starting_structure": "a guess, made by putting other elements into another crystal's structure, and relaxing or resizing it with learned potentials"}, "ground_state": {"method": "r²SCAN", "program": "dft", "energy_above_hull_meV_per_atom": 13, "magnetic_order": "none"}, "notes_on_the_results": {"notes": ["By Löwdin's projections, Sn1's valence shell holds 1.34 s and 3.20 p electrons, of which the p orbital along the axis of Vzz holds 1.07 electrons, and the two across it 1.06 each on average; Sn3's valence shell holds 1.35 s and 3.20 p electrons, of which the p orbital along the axis of Vzz holds 1.07 electrons, and the two across it 1.06 each on average; Sn4's valence shell holds 1.36 s and 3.26 p electrons, of which the p orbital along the axis of Vzz holds 1.08 electrons, and the two across it 1.09 each on average. These counts move charge from anions to cations, so they compare only between sites with like neighbours, and to about 0.03 electron. In our tests an imbalance of under 0.2 electron followed the gradient poorly. In a few test crystals an s electron was worth about +3.6 mm/s of shift, and a p electron −0.4.", "The remaining notes are on the crystal's structure and ground state.", "The ground state's Fermi level lies about 0.4 eV above a gap of about 0.5 eV, with 1 electron between them for every 15 atoms."]}, "run_times": {"this_property": ["r²SCAN single point with electric field gradients, 2 runs (15 atoms): 21 s (361 k-points) and 35 s (675 k-points) on 16 vCPUs (AMD EPYC).", "r²SCAN single point (15 atoms, 361 k-points): 42 s on 16 vCPUs (AMD EPYC).", "Together these used 26 vCPU-minutes."]}}